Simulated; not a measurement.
{"formula": "Ti3SiC2", "space_group": "P6_3/mmc", "property": "the elastic constants, and the bulk, shear and Young's moduli, in a hybrid", "method": {"name": "small strains in a hybrid, starting from the crystal as relaxed in HSEsol", "program": "dft", "run_in": "HSEsol", "as_run": ["The DFT code strained the relaxed crystal in HSEsol. Its stresses are corrected for a coarse k-mesh by runs of r²SCAN. r²SCAN has next to no gap there, so that correction is rough."], "in_general": "The crystal is strained slightly along each independent direction, in the hybrid that relaxed it and its own magnetic order. Each cell's atoms are relaxed on a coarse k-mesh, and r²SCAN's change of stress on a fine one corrects for that, except in a magnetic or correlated insulator, or where a strain nearly closes r²SCAN's gap. The moduli are Hill's means at 0 K. The DFT code relaxes the crystal and each strained cell's atoms, and gives the stresses. Our own scripts combine them and fit the constants."}, "caution": "Some of these results are doubtful; see the notes after them.", "structure": {"cell": {"a": 3.029, "c": 17.508}, "sites": [["Ti", "2a", 0, 0, 0], ["Ti", "4f", "1/3", "2/3", 0.1351], ["Si", "2b", 0, 0, 0.25], ["C", "4f", "1/3", "2/3", 0.5723]], "relaxed_in": "HSEsol", "starting_structure": "a measured one from the Crystallography Open Database"}, "values": {"bulk_modulus_in_GPa": 214, "shear_modulus_in_GPa": 166, "Young's_modulus_in_GPa": 396}, "notes_on_the_results": {"notes": ["The DFT code strained the relaxed crystal in HSEsol. Its stresses are corrected for a coarse k-mesh by runs of r²SCAN. r²SCAN has next to no gap there, so that correction is rough.", "Elastic constants in GPa (atoms relaxed under strains of about 2%, x along a and y in the plane of a and b): C₁₁ = 425, C₁₂ = 102, C₁₃ = 115, C₃₃ = 412, C₄₄ = 180.", "A polycrystal, by Hill's mean: bulk modulus 214 GPa, shear modulus 166 GPa, Young's modulus 396 GPa, Poisson's ratio 0.19.", "With 162 k-points on the coarse mesh in place of 128, the bulk and shear moduli are 214 and 167 GPa, and single strains' stiffnesses move by up to 2%.", "Held at the hybrid's lattice and not its own, and with its atoms relaxed, r²SCAN gives a bulk modulus of 224 GPa and a shear modulus of 163 GPa."], "on_the_method": {"caveats": ["With 162 k-points on the coarse mesh in place of 128, the bulk and shear moduli are 214 and 167 GPa, and single strains' stiffnesses move by up to 2%."]}}, "run_times": {"this_calculation": ["r²SCAN relaxation in a fixed cell for the elastic constants, 5 runs (12 atoms, 1,444 k-points): from 11 s (3 steps) to 94 s (5 steps) on 16 vCPUs, summing to 3.0 min.", "HSEsol relaxation in a fixed cell for the elastic constants, 4 runs (12 atoms, 128 k-points): from 94 s (4 steps) to 5.4 min (5 steps) on 16 vCPUs, summing to 12 min.", "r²SCAN single point for the elastic constants, 10 runs (12 atoms): from 5 s (128 k-points) to 13 s (1,444 k-points) on 4 vCPUs, summing to 84 s.", "r²SCAN single point for the elastic constants, 2 runs (12 atoms, 1,444 k-points): 12 to 21 s each on 16 vCPUs.", "HSEsol single point for the elastic constants, 4 runs (12 atoms, 162 k-points): 81 s to 2.6 min each on 16 vCPUs (Intel Xeon), summing to 7.2 min.", "Together these used 6.2 vCPU-hours."]}}